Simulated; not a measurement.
{"formula": "CaMgP2Se6", "space_group": "R3", "property": "dielectric response", "method": {"name": "r²SCAN perturbation theory for the field, and r²SCAN+rVV10 finite displacements for the vibrations, at 0 K", "program": "dft", "known_error": "In our tests against measurements, in r²SCAN, electronic permittivities of main-group and closed-shell compounds were typically 4% too high (65 crystals), and static ones under 20 were 4% off (85, mostly measured at room temperature)."}, "notes": ["The indices and the reflectance, at normal incidence, hold well below the gap and above the vibrations, and the polarisability is by Clausius and Mossotti's relation. A single permittivity is a mean over directions, and the single index and the reflectance follow from the mean electronic permittivity. The principal indices are listed lowest first, and the birefringence is their spread.", "Tensors have x along a and y in the plane of a and b, and a Born tensor is that of the atom at its site's listed position, with a row for each direction of the field. An element's sites are numbered in the structure's order.", "The listed frequencies are harmonic, at Γ and transverse, with each degenerate set given once. Stability away from Γ wasn't calculated.", "The static permittivity is for a cell that keeps its shape, so it leaves out any part from a piezoelectric strain.", "The remaining notes are on the crystal's structure and ground state.", "The gap in r²SCAN+rVV10 is typically 20 to 30% too narrow, by our tests."], "structure": {"cell": {"a": 6.579, "c": 20.338}, "sites": [["Ca", "3a", 0, 0, 0], ["Mg", "3a", 0, 0, 0.3408], ["P", "3a", 0, 0, 0.615], ["P", "3a", 0, 0, 0.7251], ["Se", "9b", 0.0044, 0.6327, 0.9175], ["Se", "9b", 0.0228, 0.3397, 0.4236]], "relaxed_in": "r²SCAN+rVV10", "starting_structure": "a calculated one from the Materials Project"}, "values": {"static_permittivity": 8.05, "electronic_permittivity": 5.72, "ionic_permittivity": 2.32, "refractive_index": 2.39, "principal_refractive_indices": [2.137, 2.51, 2.51], "birefringence": 0.373, "reflectance_below_the_gap": 0.168, "electronic_polarisability_Å3_per_formula_unit": 37.1, "static_permittivity_tensor": [[9.57, 0, 0], [0, 9.57, 0], [0, 0, 5.0]], "electronic_permittivity_tensor": [[6.3, 0, 0], [0, 6.3, 0], [0, 0, 4.57]], "born_charges_e": [{"site": "Ca", "mean": 2.12, "tensor": [[2.55, -0.02, 0], [0.02, 2.55, 0], [0, 0, 1.26]]}, {"site": "Mg", "mean": 2.13, "tensor": [[2.53, 0.01, 0], [-0.01, 2.53, 0], [0, 0, 1.32]]}, {"site": "P1", "mean": 1.82, "tensor": [[2.33, 0.39, 0], [-0.39, 2.33, 0], [0, 0, 0.8]]}, {"site": "P2", "mean": 1.85, "tensor": [[2.42, -0.21, 0], [0.21, 2.42, 0], [0, 0, 0.7]]}, {"site": "Se1", "mean": -1.33, "tensor": [[-1.46, -0.25, 0.08], [-0.07, -1.78, -0.14], [0.1, 0.06, -0.73]]}, {"site": "Se2", "mean": -1.31, "tensor": [[-1.48, -0.23, -0.04], [-0.3, -1.82, -0.08], [0.04, 0.08, -0.63]]}], "infrared_active_frequencies_cm-1": [39, 89, 103, 106, 121, 143, 144, 146, 161, 199, 200, 216, 222, 254, 329, 437, 449, 484], "permittivity_that_each_adds": [0.0, 0.0, 0.0, 0.0, 0.01, 0.01, 0.07, 0.01, 0.0, 1.58, 0.0, 0.0, 0.22, 0.04, 0.08, 0.28, 0.01, 0.0], "other_optical_frequencies_cm-1": [], "highest_polar_longitudinal_frequency_cm-1": 484}, "ground_state": {"method": "r²SCAN+rVV10", "program": "dft", "energy_above_hull_meV_per_atom": 28, "magnetic_order": "none"}, "notes_on_the_results": {"notes": ["Of the 2.32 that the ions add to the mean permittivity, 1.58 comes from the vibration at 199 cm⁻¹ (kinetic energy 56% Ca, 24% Se and 20% Mg), 0.28 from that at 437 cm⁻¹ (81% P and 18% Se) and 0.22 from that at 222 cm⁻¹ (67% Mg, 20% Ca and 12% Se). The polar vibrations' mean frequency, weighted by what each adds and taken over inverse squares, is 215 cm⁻¹. That leaves out those under 146 cm⁻¹, which together add only 0.10.", "The lowest optical vibration's kinetic energy is 81% Se and 12% Ca, and the highest one's 96% P."]}, "run_times": {"this_property": ["r²SCAN+rVV10 finite-difference Γ-point phonons with their ground state (10 atoms, 4×4×4 k-mesh): 77 s on 16 vCPUs (AMD EPYC).", "r²SCAN DFPT permittivity and Born charges with their ground state (10 atoms, 4×4×4 k-mesh, further k-points of its own for the field's response): 15 s on 16 vCPUs (AMD EPYC).", "Together these used 25 vCPU-minutes."]}}